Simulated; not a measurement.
{"formula": "EuRh3Ge7", "space_group": "R-3c", "property": "plasma frequency and Fermi velocity", "method": {"name": "r²SCAN", "program": "The DFT code and BoltzTraP2 26.3.1", "known_error": "In our tests on 28 metals, its plasma frequencies missed the measured ones by 13% in the median and were mostly too high, most of all in the magnets Fe and FeSn, at 1.7 and 2.6 times the measured."}, "notes": ["BoltzTraP2 interpolated the bands from 825 irreducible k-points. The sums over the Fermi surface are at 300 K, without spin–orbit coupling. The plasma frequency is Drude's, unscreened. All electrons are taken to have one mean free path λ, which isn't calculated. Correlations that make electrons heavier are left out.", "These are the figures of the magnetic order that is given, and can change much with that order.", "The remaining notes are on the crystal's structure and ground state.", "r²SCAN puts Eu's filled 4f levels too high, which narrows the gap of a compound of divalent Eu or closes it, and its volume can be 5% too small. It also binds trivalent Eu too weakly, by about 0.6 eV for each Eu atom beyond its usual error, in our test against measurement.", "r²SCAN can choose the wrong magnetic order in a metal."], "values": {"plasma_frequency_eV": 1.99, "rms_fermi_velocity_1e5_m_per_s": 2.37, "resistivity_times_mean_free_path_1e-16_ohm_m2": 37.8, "lowest_plasma_frequency_eV": 1.6, "highest_plasma_frequency_eV": 2.15, "resistivity_times_mean_free_path_along_best_axis_1e-16_ohm_m2": 31.4, "resistivity_times_mean_free_path_along_worst_axis_1e-16_ohm_m2": 64.0}, "structure": {"cell": {"a": 7.918, "c": 20.688}, "sites": [["Eu", "6b", 0, 0, 0], ["Rh", "18e", 0.3161, 0, 0.25], ["Ge", "6a", 0, 0, 0.25], ["Ge", "36f", 0.0134, 0.2084, 0.1359]], "relaxed_in": "r²SCAN", "starting_structure": "a calculated one from the Materials Project"}, "ground_state": {"method": "r²SCAN", "program": "dft", "energy_above_hull_meV_per_atom": 25, "magnetic_order": "antiferromagnetic"}, "notes_on_the_results": {"notes": ["The plasma frequency is 2.15 eV in the ab plane and 1.60 along c, with a root mean square of 1.99. On their own k-mesh, these sums have 0.46 states per eV and atom at the Fermi level.", "The resistivity times λ is 31.4 × 10⁻¹⁶ Ω m² in the ab plane and 64.0 along c, with a harmonic mean of 37.8."]}, "run_times": {"this_property": ["r²SCAN single point with band energies, 8 runs (22 atoms, 320 k-points, spin-polarised): from 59 s (bands at 40 k-points) to 3.6 min (bands at 412 k-points) on 16 vCPUs (AMD EPYC), summing to 19 min.", "BoltzTraP2, band interpolation and Boltzmann transport, 4 runs (22 atoms, 22 bands): from 6 s (40 irreducible k-points) to 10 s (825 irreducible k-points) on 4 vCPUs (AMD EPYC), summing to 32 s.", "Together these used 5.2 vCPU-hours."]}}